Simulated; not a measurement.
{"formula": "Li2RuTeO6", "space_group": "Pnn2", "property": "Bader charges", "method": {"name": "r²SCAN, with Bader's analysis of the density", "program": "our DFT code", "known_error": "In our tests on over 100 crystals, our DFT code's and VASP's mean charges of an element differed by 0.01 e in the median, and by about 0.3 e at most, in perchlorates, where our DFT code's match a calculation with all the electrons."}, "notes": ["Sites are numbered by element in the order of the structure's list, and are given only where an element's atoms differ by 0.05 e or more.", "A range is over the atoms of one site, which the magnetic order or its distortion makes unlike.", "A Bader charge is not an oxidation state: in a salt it's usually smaller, and in an alloy it also counts how the atoms share the space.", "Our own script averages the atoms' charges, and gives any maximum of the density on a bond between two like atoms of a non-metal or metalloid to those atoms.", "The values leave out spin–orbit coupling.", "The remaining notes are on the crystal's structure and ground state.", "The magnetic orders were compared without spin–orbit coupling, which is strong on Ru, and can change which is lowest.", "r²SCAN can choose the wrong magnetic order, or give one to a crystal that really has none."], "caution": "The crystal's structure or ground state is in some doubt; see the notes after the results.", "structure": {"cell": {"a": 4.838, "b": 5.17, "c": 8.36}, "sites": [["Li", "2a", 0, 0, 0], ["Li", "2b", 0, 0.5, 0.3937], ["Ru", "2a", 0, 0, 0.6018], ["Te", "2b", 0, 0.5, 0.7886], ["O", "4c", 0.204, 0.3337, 0.6131], ["O", "4c", 0.2062, 0.8232, 0.7758], ["O", "4c", 0.2458, 0.3386, 0.9423]], "relaxed_in": "r²SCAN", "starting_structure": "a calculated one from the Open Quantum Materials Database"}, "values": {"mean_charges_e": {"Li": 0.91, "Ru": 1.92, "Te": 3.32, "O": -1.18}, "charges_of_unlike_sites_e": {"O1": {"from": -1.21, "to": -1.14}, "O2": -1.17, "O3": -1.18}, "mean_basin_volumes_Å3": {"Li": 3.0, "Ru": 10.8, "Te": 9.0, "O": 13.1}}, "ground_state": {"method": "r²SCAN", "program": "our DFT code", "energy_above_hull_meV_per_atom": 19, "magnetic_order": "ferromagnetic", "kind_of_order_is_decided_in_this_method": false}, "notes_on_the_results": {"notes": ["The remaining notes are on the crystal's structure and ground state.", "The magnetic order is undecided, since an order that lay near or below parallel spins in rougher runs has no final run on this structure.", "A distortion to a lower symmetry strains the crystal by up to 0.8% and shifts atoms by up to 0.06 Å, which is averaged out in the structure that is given.", "Without a U, the gap in r²SCAN of a compound with moments on an open d shell can be several times too narrow."]}, "run_times": {"this_property": ["Our DFT code, r²SCAN single point with Bader charges (40 atoms, 108 k-points, spin-polarised): 2.4 min on 16 vCPUs (Intel Xeon)."]}}